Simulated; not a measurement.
{"formula": "Cu3VS4", "space_group": "P-43m", "property": "self-trapping of a carrier as a small polaron", "of": {"carrier": "electron"}, "method": {"name": "r²SCAN supercell at one k-point, searched from several distortions in PBEsol, with the carrier's self-interaction avoided by taking its energy from an orbital of the distorted, neutral cell and its forces from a run with a twentieth of it", "program": "VASP 6.6.1, with our DFT code for the permittivities", "known_error": "In 34 cases in oxides and halides, of which only three were free holes, it agreed with measurement on whether a carrier traps itself."}, "notes": ["A starting distortion around a single atom was calculated for V and Cu, and for no other element.", "The remaining notes are on the crystal's structure and ground state.", "r²SCAN puts Cu's and Ag's filled d levels too high, so such a compound's gap is typically 0.6 to 1.1 eV too narrow, and can close."], "structure": {"cell": {"a": 5.375}, "sites": [["Cu", "3c", 0, 0.5, 0.5], ["V", "1b", 0.5, 0.5, 0.5], ["S", "4e", 0.2632, 0.2632, 0.2632]], "relaxed_in": "r²SCAN", "starting_structure": "a measured one from the Crystallography Open Database"}, "values": {"trapping_energy_eV": 0.0}, "ground_state": {"method": "r²SCAN", "program": "our DFT code", "energy_above_hull_meV_per_atom": 0, "magnetic_order": "none"}, "notes_on_the_results": {"notes": ["The supercell has 64 atoms, and its images lie 10.8 Å apart. In that cell, at one mean-value k-point, away from Γ, VASP relaxed two starting distortions with PBEsol, in which none bound the electron, and then the likeliest of them with r²SCAN. In r²SCAN, at that k-point, the undistorted cell's lowest empty orbital is 68% on V, 19% on Cu and 14% on S, counting only what lies within spheres about the atoms, which would miss much of it if it is s-like.", "No self-trapped electron was found. From the likeliest starting structure it spread too far to count as localised in both functionals, even when the forces that it exerts on the atoms were artificially increased. So the trapping energy is given as 0. A large polaron, wider than the cell, isn't ruled out."]}, "run_times": {"this_property": ["Our DFT code, r²SCAN single point (8 atoms, 54 k-points): 7 s on 4 vCPUs (AMD EPYC).", "Our DFT code, r²SCAN DFPT Γ-point phonons, permittivity and Born charges with their ground state (8 atoms, 5×5×5 k-mesh, further k-points of its own for the field's response): 19 s on 16 vCPUs (AMD EPYC).", "pydefect, finite-size charge corrections, 2 runs: 2 to 5 s each on 4 vCPUs."]}}